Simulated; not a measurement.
{"formula": "AgIn2AsTe2", "space_group": "I-4m2", "property": "lattice thermal conductivity", "of": {"temperature_K": 600}, "method": {"name": "the phonons' Boltzmann equation with three-phonon, four-phonon and isotope scattering, and wave-like tunnelling between branches, on forces from r²SCAN+rVV10", "program": "The DFT code, phono3py 4.13 and FourPhonon 1.3, with our own scripts for the force constants", "known_error": "In our tests near 300 K, some in PBEsol, crystals that were too anharmonic for this method or had imaginary modes came out at 0.3 to 4 times the measured value."}, "notes": ["The crystal is taken as perfectly ordered, and any mixing of its elements on one kind of site, as in a solid solution, would usually lower the conductivity, and greatly if their masses differ widely.", "Wavevectors q are in the reciprocal axes of the conventional cell.", "The values leave out spin–orbit coupling.", "The remaining notes are on the crystal's structure and ground state.", "r²SCAN+rVV10 puts Cu's and Ag's filled d levels too high, so such a compound's gap is typically 0.6 to 1.1 eV too narrow, and can close.", "With spin–orbit coupling a gap in r²SCAN+rVV10 is usually too narrow, so it needn't be nearer the real one than the gap without."], "caution": "Some of these results are doubtful; see the notes after them.", "values": {"conductivity_W_per_m_K": null}, "structure": {"cell": {"a": 4.424, "c": 19.355}, "sites": [["Ag", "2a", 0, 0, 0], ["In", "4e", 0, 0, 0.326], ["As", "2c", 0, 0.5, 0.25], ["Te", "4f", 0, 0.5, 0.585]], "relaxed_in": "r²SCAN+rVV10", "starting_structure": "a calculated one, made by putting other elements into a structure from the Materials Project or the Crystallography Open Database and relaxing it with the learned potential PET-OMat"}, "ground_state": {"method": "r²SCAN+rVV10", "program": "dft", "energy_above_hull_meV_per_atom": 12, "magnetic_order": "none"}, "notes_on_the_results": {"notes": ["The conductivity isn't settled, since in displacements as large as thermal motion's at 600 K the cubic forces are 30.8% of the harmonic ones, and we trust force constants of the lattice at rest only up to 30%. The fitted force constants give no imaginary phonon.", "Its phonons' widths are on average 11.1% of their frequencies, where we trust this perturbation theory only up to 8%. The solution itself came to 0.83 W/(m K), as a mean over directions. That and the figures below may be far off, and count as no values. In our tests, crystals that were too anharmonic mostly came out at 0.4 to 0.9 times their measured conductivities, but CuI at 4 times. The force constants were fitted to the forces in 156 randomly displaced supercells, without the long-range forces of Born charges, for which the crystal's gap in r²SCAN+rVV10 is too narrow.", "By direction, the solution came to 0.97 W/(m K) in the plane of a and b, and 0.56 along c.", "The heat capacity is 1.30 MJ/(m³ K). In displacements as large as classical thermal motion's, the cubic forces are 31% of the harmonic ones. The strongest bonds set that figure, which says little of a loosely held atom. Over all the modes, most of which carry little heat, the phonons' widths are on average 11.1% of their frequencies. Four-phonon collisions make 44% of the scattering of those that carry the heat.", "Half of the heat is carried by phonons below 34 cm⁻¹, and nine tenths below 83, in a spectrum that reaches 216. Half is carried by free paths of over 6.6 nm, in modes that hold 2.3% of the heat capacity. Half is carried by phonons that are faster than 1.4 km/s, and half by those that live longer than 4.6 ps. These medians follow whichever modes still carry the heat, so more scattering can raise them.", "By frequency, in steps of 10 cm⁻¹ from zero, the shares of the heat are 8, 26, 9, 15, 13, 8, 5, 4, 3 and 3%, with 5% above 100. By branch, counted from the lowest at each wavevector, the first 6 carry 19, 22, 13, 10, 9 and 6%, and the other 12 together 21%.", "These are the 8 modes with the largest shares of the heat on this mesh of 1,734 wavevectors, each with its number of equivalent wavevectors, its frequency, speed and lifetime, and their joint share: branch 1 at q = (1/17, 0, 0), ×4, 6 cm⁻¹, 1.2 km/s, 230 ps, 4.1%; branch 2 at q = (1/17, 0, 0), ×4, 8 cm⁻¹, 1.9 km/s, 98 ps, 4.0%; branch 1 at q = (1/17, 0, 1/3), ×8, 10 cm⁻¹, 1.4 km/s, 52 ps, 2.6%; branch 3 at q = (0, 0, 1/3), ×2, 19 cm⁻¹, 3.3 km/s, 26 ps, 2.3%; branch 3 at q = (1/17, 0, 0), ×4, 16 cm⁻¹, 3.4 km/s, 16 ps, 2.0%; branch 1 at q = (2/17, 1/17, 1/3), ×16, 16 cm⁻¹, 1.6 km/s, 23 ps, 2.0%; branch 1 at q = (1/17, 1/17, 1/3), ×8, 10 cm⁻¹, 1.2 km/s, 62 ps, 1.9%; branch 2 at q = (1/17, 0, 1/3), ×8, 11 cm⁻¹, 1.4 km/s, 33 ps, 1.7%. The modes nearest Γ also stand for the longer waves that the mesh misses, so their shares, and those of the lowest frequencies, depend on the mesh. The four-phonon rates are sampled at random, so the lifetime and share of a mode that is scattered mostly that way can be far off.", "It would be 84% higher without four-phonon scattering, the same with one isotope of each element, and 1% lower by relaxation times, which treat every collision as resisting the flow. Tunnelling between modes gives 15% of it, or 0.12 W/(m K), which is left out of the shares of the heat above. Our own correction for the longest sound waves, which phono3py's mesh samples poorly, gives 8% of the conductivity. In grains of 100 nm, whose walls scatter every phonon, it is 0.69 W/(m K), or 83% as much. Of the heat in those grains, tunnelling aside, half is carried below 40 cm⁻¹ and nine tenths below 88, and the lowest three branches carry 46%. With the bulk crystal's tunnelling, the conductivity within such a grain is 0.82 W/(m K) along a, 0.82 along b and 0.45 along c. Tunnelling isn't calculated again for the mean values without four-phonon scattering, with one isotope of each element and in grains, but is held at 0.12 W/(m K).", "By the fitted force constants, the lowest optical mode at Γ is 26 cm⁻¹, moving the atoms mostly perpendicular to c, with 39% of its kinetic energy on Ag, 33% on Te and 21% on In; and the lowest mode of the waves that double the cell, at q = (1/2, 0, 1/2), is 19 cm⁻¹, moving the atoms mostly perpendicular to c, with 54% of its kinetic energy on Ag and 45% on Te. Under 40 cm⁻¹ the fit can be off by tens of cm⁻¹, and can hide a weak instability.", "At 600 K its phonons are strongly damped. Heat then also shifts their frequencies, which is left out, and can change the value by a third or more.", "A separate calculation of its harmonic spectrum, by frozen waves, found no imaginary mode at its own wavevectors."]}, "run_times": {"this_property": ["Drawing of randomly displaced supercells: 1 s on 4 vCPUs (Intel Xeon).", "r²SCAN+rVV10 single point, 12 runs: from 3 s (30 atoms, 3×3×3 k-mesh) to 4 s (30 atoms, 4×4×4 k-mesh) on one H100 GPU, summing to 44 s.", "r²SCAN+rVV10 single point, 101 runs: from 23 s (18 atoms, 36 k-points) to 5.9 min (30 atoms, 4×4×4 k-mesh) on 4 vCPUs, summing to 2.0 h.", "r²SCAN+rVV10 single point, 47 runs: from 8 s (18 atoms, 24 k-points) to 58 s (30 atoms, 36 k-points) on 16 vCPUs, summing to 17 min.", "phono3py and FourPhonon, phonon Boltzmann transport with three-phonon scattering and randomly sampled four-phonon processes, after a fit of force constants to given forces (6 atoms, 1,734 three-phonon q-points): 2.6 min on 16 vCPUs (AMD EPYC).", "Together these used 13 vCPU-hours and 44 s of an H100."]}}